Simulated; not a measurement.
{"formula": "KLiNpBr5", "space_group": "C2/c", "property": "effective masses", "method": {"name": "r²SCAN+rVV10 without spin–orbit coupling or phonons, as the bare bands' conductivity masses, averaged over each edge's carriers at 300 K", "program": "The DFT code and BoltzTraP2 26.3.1"}, "notes": ["A carrier's mass is the harmonic mean over directions.", "The distance to the next band is the least at one k-point, among the states within 0.1 eV of the edge.", "A density-of-states mass is that of one band with both spins which would hold as many carriers.", "The moments are held in their order, which a real crystal may have lost at 300 K. Another order, even of nearly the same energy, can halve or double a heavy mass.", "Values are capped at 50 mₑ. A heavier mass is only rough, and the interpolation's noise can make it far too light.", "In reality an actinide's 5f bands are much changed by spin–orbit coupling and by correlation, which are left out, so the figures for any edge that is made of them are only a rough guide.", "Coordinates of k are in the reciprocal axes of the conventional cell.", "The remaining notes are on the crystal's structure and ground state.", "A partly filled 5f shell has several states in r²SCAN, and a calculation can end in one that is up to 0.1 eV per atom above the lowest, with another gap and another ranking of the magnetic orders.", "The ground state's moments on neptunium are the spins alone, without the orbital moments that spin–orbit coupling brings. The real moments on neptunium, and their order, may be quite different, or they may vanish.", "r²SCAN puts the filled 5f levels of neptunium too high and the empty ones too low, so the real gap may be much wider than r²SCAN's, as it was by 1.5 to 2 eV in our tests of three dioxides.", "With spin–orbit coupling a gap in r²SCAN+rVV10 is usually too narrow, so it needn't be nearer the real one than the gap without.", "r²SCAN+rVV10 can choose the wrong magnetic order, or give one to a crystal that really has none."], "caution": "Some of these results are doubtful; see the notes after them.", "structure": {"cell": {"a": 9.115, "b": 12.545, "c": 10.255, "beta": 111.7}, "sites": [["K", "4e", 0, 0.3673, 0.25], ["Li", "4e", 0, 0.6867, 0.25], ["Np", "4a", 0, 0, 0], ["Br", "4e", 0, 0.106, 0.25], ["Br", "8f", 0.1332, 0.2, 0.6274], ["Br", "8f", 0.1803, 0.43, 0.9502]], "relaxed_in": "r²SCAN+rVV10", "starting_structure": "a calculated one from the Alexandria database"}, "values": {"electron_mass_mₑ": "over 50", "electron_masses_by_direction_mₑ": {"along c": 34, "normal to the bc plane": "over 50", "along b": "over 50"}, "electron_density_of_states_mass_mₑ": 21, "effective_density_of_conduction_states_at_300_K_per_cm3": 2.4e+21, "conduction_bottom_at": "zone-boundary point k = (0, 1, 0)", "distance_to_the_next_conduction_band_of_its_spin_eV": 0.0, "distance_to_the_conduction_bottom_of_the_other_spin_eV": 0.79, "hole_mass_mₑ": 7.9, "hole_masses_by_direction_mₑ": {"at 6° from c": 3.3, "at 6° from the normal to the bc plane": 18, "along b": 48}, "hole_density_of_states_mass_mₑ": 4.3, "effective_density_of_valence_states_at_300_K_per_cm3": 2.2e+20, "valence_top_at": "Γ", "distance_to_the_next_valence_band_of_its_spin_eV": 0.0, "distance_to_the_valence_top_of_the_other_spin_eV": 2.11}, "ground_state": {"method": "r²SCAN+rVV10", "program": "dft", "energy_above_hull_meV_per_atom": 73, "magnetic_order": "ferromagnetic", "kind_of_order_is_decided_in_this_method": false}, "notes_on_the_results": {"notes": ["The conduction band comes within 0.02 eV of its bottom at Γ too.", "Electrons, whose edge lies at the zone-boundary point k = (0, 1, 0): 33.6 mₑ along c, 290 normal to the bc plane and 500 along b, with a harmonic mean of 85. Their band comes within 0.02 eV of that edge at Γ, where the gap counts as direct. Their density-of-states mass, that of one band with both spins which would hold as many carriers as all their valleys do, is 20.8 mₑ. Two bands of one spin meet at the edge, to within 5 meV. The other spin's edge lies about 0.79 eV higher.", "The gap of these bands, 1.80 eV, is well under HSE06's, 3.60, so their edges may be other states than the real ones, or have other shapes.", "The remaining notes are on the crystal's structure and ground state.", "The magnetic order is undecided, since the lowest states are too close to rank with confidence."], "on_the_method": {"known_error": "We have no test on magnets or on bands as narrow as its electrons' and holes', whose masses depend strongly on the functional, and whose real carriers often hop as small polarons."}}, "run_times": {"this_property": ["r²SCAN+rVV10 single point with band energies, 5 runs (16 atoms, 96 k-points, spin-polarised): from 6.7 min (bands at 137 k-points) to 15 min (bands at 320 k-points) on 16 vCPUs (Intel Xeon), summing to 49 min.", "BoltzTraP2, band interpolation and Boltzmann transport (16 atoms, 14 bands, 324 irreducible k-points): 7 s on 4 vCPUs (Intel Xeon).", "Together these used 13 vCPU-hours."]}}